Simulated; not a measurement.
{"formula": "Mg5In2Sn", "space_group": "Immm", "property": "Bader charges", "method": {"name": "r²SCAN, with Bader's analysis of the density", "program": "our DFT code", "known_error": "In our tests on over 100 crystals, our DFT code's and VASP's mean charges of an element differed by 0.01 e in the median, and by about 0.3 e at most, in perchlorates, where our DFT code's match a calculation with all the electrons."}, "notes": ["Sites are numbered by element in the order of the structure's list, and are given only where an element's atoms differ by 0.05 e or more.", "A Bader charge is not an oxidation state: in a salt it's usually smaller, and in an alloy it also counts how the atoms share the space.", "Our own script averages the atoms' charges, and gives any maximum of the density on a bond between two like atoms of a non-metal or metalloid to those atoms.", "Electrons between the atoms, as in an electride, count as an atom's unless the density has a maximum there.", "The values leave out spin–orbit coupling."], "structure": {"cell": {"a": 6.363, "b": 6.435, "c": 8.807}, "sites": [["Mg", "2a", 0, 0, 0], ["Mg", "8k", 0.25, 0.25, 0.25], ["In", "2c", 0.5, 0.5, 0], ["In", "2d", 0.5, 0, 0.5], ["Sn", "2b", 0, 0.5, 0.5]], "relaxed_in": "r²SCAN", "starting_structure": "a calculated one from the Alexandria database"}, "values": {"mean_charges_e": {"Mg": 1.3, "In": -1.97, "Sn": -2.55}, "charges_of_unlike_sites_e": {"Mg1": 1.13, "Mg2": 1.34, "In1": -1.29, "In2": -2.64}, "mean_basin_volumes_Å3": {"Mg": 9.4, "In": 42.5, "Sn": 48.4}}, "ground_state": {"method": "r²SCAN", "program": "our DFT code", "energy_above_hull_meV_per_atom": 59, "magnetic_order": "none"}, "run_times": {"this_property": ["Our DFT code, r²SCAN single point with Bader charges (8 atoms, 8×8×8 k-mesh): 23 s on 4 vCPUs (AMD EPYC)."]}}